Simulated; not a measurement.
{"formula": "SrTe", "space_group": "Fm-3m", "property": "the gap and the moments in a hybrid functional", "method": {"name": "a hybrid functional, starting from the crystal as relaxed in r²SCAN+rVV10", "program": "dft", "settings": {"hybrid": "PBE0"}, "run_in": "PBE0", "as_run": ["The DFT code calculated the crystal as relaxed in r²SCAN+rVV10, with no atom moved, in PBE0, which has 25% exact exchange at every range, with the rest of exchange and correlation from PBE."], "in_general": "Bands and any moments are made self-consistent in the hybrid from the ground state's magnetic order, with atoms held and without spin–orbit coupling. The less a crystal screens, the more exact exchange it needs. In our tests against 125 nonmagnetic solids' measured gaps, HSE06 was mostly nearer where PBE0 gave under 5 eV, which averaged 0.5 too wide. PBE0 was nearer above. Beyond 6.5 eV both fell short. The DFT code gives the levels and the moments, and our own scripts find the band edges among them.", "caveats": ["Spin–orbit coupling, which is left out, may narrow this gap. In our tests on 257 tellurides, pooled over methods from PBE and r²SCAN to hybrids and G₀W₀, it took 0.2 eV off the gap in the median, and up to 0.6."]}, "notes": ["The DFT code calculated the crystal as relaxed in r²SCAN+rVV10, with no atom moved, in PBE0, which has 25% exact exchange at every range, with the rest of exchange and correlation from PBE."], "values": {"band_gap_by_PBE0_in_eV": 3.1}, "structure": {"cell": {"a": 6.666}, "sites": [["Sr", "4a", 0, 0, 0], ["Te", "4b", 0.5, 0.5, 0.5]], "relaxed_in": "r²SCAN+rVV10", "starting_structure": "a calculated one from the Materials Project"}, "notes_on_the_results": {"notes": ["Band gap (PBE0): 3.10 eV, indirect, from Γ to X. The least direct gap is 3.94 eV, at X. Spin–orbit coupling, which is left out, may narrow this gap. In our tests on 257 tellurides, pooled over methods from PBE and r²SCAN to hybrids and G₀W₀, it took 0.2 eV off the gap in the median, and up to 0.6. r²SCAN+rVV10's own gap is 2.08 eV, and its least direct gap is 2.83 eV."]}, "run_times": {"this_calculation": ["PBE0 single point with band energies (2 atoms, 5×5×5 k-mesh, bands at 1 k-point): 11 s on 16 vCPUs (Intel Xeon)."]}}